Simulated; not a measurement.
{"formula": "Fe6IrGe", "space_group": "P4/mmm", "property": "magnetic ground state among collinear orders", "method": {"name": "r²SCAN", "program": "dft", "known_error": "On metals of V to Ni other than oxides and halides in our tests, it told rightly whether a magnet has a net moment or is an antiferromagnet in 82 of 96, made strong magnets' net moments 14% too large on average, and gave moments to 13 of 22 that have no magnetic order. Its competing phases and elements may have used any of our builds. Put on one zero, their energies agreed within 0.13 meV per atom in nine of ten, but about one magnetic run in fifty ended in another state."}, "notes": ["The moments are spins alone, and a site's is that within a sphere whose radius is about 0.4 of its atom's shortest bond.", "A label such as Fe1 counts that element's sites, in the structure's order.", "The values with spin–orbit coupling rest on a further run, with no atom moved and the spins started along c. All the others leave it out.", "Moments that are too large can reverse the polarisation's sign, as they do in iron.", "r²SCAN puts the magnetic metals Cr, Fe and Co too low in energy beside many of their compounds, so one that has been made can seem unstable, most of all where that element is among its competing phases.", "In our tests r²SCAN made most magnetic metals' net moments too large, a few by over half. A weak moment can be several times too large, and even a large one may not be real.", "The magnetic orders were compared without spin–orbit coupling, which is strong on Ir, and can change which is lowest."], "caution": "Some of these results are doubtful; see the notes after them.", "structure": {"cell": {"a": 4.152, "c": 5.831}, "sites": [["Fe", "1a", 0, 0, 0], ["Fe", "1d", 0.5, 0.5, 0.5], ["Fe", "4i", 0, 0.5, 0.2507], ["Ir", "1b", 0, 0, 0.5], ["Ge", "1c", 0.5, 0.5, 0]], "relaxed_in": "r²SCAN", "starting_structure": "a calculated one from the Open Quantum Materials Database"}, "values": {"magnetic_order": "ferromagnetic", "kind_of_order_is_decided_in_this_method": true, "net_moment_μB_per_formula_unit": 17.47, "magnetisation_T": 2.02, "site_moments_μB": {"Fe1": 2.79, "Fe2": 2.84, "Fe3": 2.88, "Ir": 0.96, "Ge": -0.07}, "spin_polarisation_at_fermi_level_percent": -37, "with_spin_orbit": {"sizes_of_spin_moments_μB": {"Fe": 2.84, "Ir": 0.92}, "net_spin_moment_μB_per_formula_unit": 17.31}, "without_it_on_the_same_k_points": {"sizes_of_spin_moments_μB": {"Fe": 2.85, "Ir": 0.96}, "net_spin_moment_μB_per_formula_unit": 17.4}, "list_of_orders": [{"order": "parallel spins", "energy_meV_per_magnetic_atom": 0}, {"order": "spins opposed in none of the Fe2–Fe3 pairs at 2.53 Å, half of the Fe1–Fe3 pairs at 2.54 Å and none of the Fe3–Fe3 pairs at 2.91 Å", "energy_meV_per_magnetic_atom": 81}, {"order": "spins opposed in 1/4 of the Fe2–Fe3 pairs at 2.53 Å, 1/4 of the Fe1–Fe3 pairs at 2.54 Å and none of the Fe3–Fe3 pairs at 2.91 Å", "energy_meV_per_magnetic_atom": 114}, {"order": "spins opposed in 1/4 of the Fe2–Fe3 pairs at 2.53 Å, 1/4 of the Fe1–Fe3 pairs at 2.54 Å and half of the Fe3–Fe3 pairs at 2.91 Å", "energy_meV_per_magnetic_atom": 147}, {"order": "spins opposed in all of the Fe2–Fe3 pairs at 2.53 Å, none of the Fe1–Fe3 pairs at 2.54 Å and none of the Fe3–Fe3 pairs at 2.91 Å", "energy_meV_per_magnetic_atom": 229}]}, "ground_state": {"method": "r²SCAN", "program": "dft", "energy_above_hull_meV_per_atom": 50}, "notes_on_the_results": {"notes": ["By their coarse meshes of k-points, the list's energies can be several meV off.", "The polarisation is averaged over about 0.1 eV, and is negative since it favours the minority spin.", "This is the lowest state found from 18 collinear starts. The list's distances and energies, per Fe, are from rougher runs with fewer k-points, on the structure relaxed from parallel spins. One opposed order ends in a cell of another shape, which differs from this one by a strain of up to 14%, and lies 103 meV per Fe above this state. That isn't a coupling of the spins. An order that turns over less often, as with two layers up and two down, or unevenly, as with one spin in four, lies closer to parallel spins, at +73 meV per Fe with the full k-points, but isn't counted as the best other state. At least one more order whose period is longer than the shortest in its direction lies closer too, and isn't counted either. The list leaves out further states, from +170 up."]}}